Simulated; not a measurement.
{"material": "amorphous Si₅₆Ti₂₁Ca₁₃B₁₀ oxide", "nominal_atomic_percent": {"B": 3.55, "Ca": 4.61, "O": 64.54, "Si": 19.86, "Ti": 7.45}, "how_its_cells_were_made": "The learned potential PET-MAD-S 1.6 cooled 6 melts of about 101 atoms (starting temperature 4100 to 4400 K) at 110 to 120 K/ps, with its pressure corrected to DFT's, to 45% of their starting temperature, and then to 300 K in a few ps. VASP, in r²SCAN+rVV10 without spin, then relaxed each glass's atoms and volume at 0 K. Springs kept the hot anions from pairing. So fast a quench leaves more disorder than a real glass has, and the composition may really crystallise or unmix.", "cell": "Number 6 of 6. One cell's values scatter about the glass's.", "atoms_in_the_cell": {"B": 4, "Ca": 5, "O": 67, "Si": 20, "Ti": 8}, "structure": {"method": "A learned potential's quench, last relaxed in r²SCAN+rVV10 by our DFT code.", "cubic_cell_side_angstrom": 11.419, "positions_angstrom": {"B": [[5.12, 2.71, 10.3], [6.57, 1.7, 3.77], [4.22, 8.97, 5.5], [8.72, 6.62, 6.15]], "Ca": [[1.96, 7.41, 2.69], [5.85, 6.71, 5.99], [6.68, 10.39, 5.86], [11.35, 5.24, 6.23], [10.04, 1.29, 7.89]], "O": [[2.13, 3.74, 6.5], [0.59, 1.59, 6.65], [1.88, 10.13, 6.91], [8.1, 8.0, 6.21], [3.86, 3.08, 1.9], [5.09, 8.74, 6.47], [8.3, 10.91, 10.25], [1.47, 7.17, 7.11], [6.92, 0.4, 4.0], [0.46, 7.0, 0.65], [2.76, 1.6, 11.11], [1.76, 4.76, 11.02], [3.63, 5.84, 6.21], [3.65, 3.99, 4.3], [1.54, 2.87, 8.87], [0.05, 8.99, 2.5], [2.73, 5.49, 2.22], [7.96, 5.14, 9.24], [6.36, 2.14, 2.5], [6.67, 11.02, 1.34], [4.29, 10.79, 0.09], [9.95, 3.74, 7.39], [5.06, 9.0, 1.92], [10.65, 9.76, 11.11], [6.12, 10.56, 8.64], [2.34, 9.95, 3.03], [8.87, 9.64, 1.3], [1.66, 10.65, 11.16], [8.24, 8.85, 8.7], [0.44, 10.69, 4.69], [9.65, 6.47, 5.08], [4.2, 3.69, 9.99], [5.9, 4.66, 1.88], [9.87, 6.87, 2.47], [3.35, 11.19, 9.22], [5.75, 2.66, 0.08], [0.93, 8.92, 9.36], [1.43, 6.26, 4.71], [6.9, 7.1, 1.81], [10.43, 2.4, 2.53], [8.37, 11.2, 7.52], [1.47, 3.29, 3.06], [9.56, 6.67, 7.45], [4.4, 0.1, 2.54], [6.45, 2.6, 4.79], [4.85, 3.59, 6.6], [3.03, 1.27, 7.17], [9.39, 0.07, 3.19], [9.71, 0.65, 0.66], [7.27, 2.92, 7.32], [5.36, 1.75, 9.34], [9.28, 7.44, 11.2], [5.6, 0.95, 6.64], [3.07, 8.24, 5.21], [5.37, 7.26, 3.97], [11.27, 4.54, 1.35], [2.75, 0.64, 4.56], [10.49, 9.09, 7.18], [7.77, 5.56, 6.26], [10.65, 4.61, 3.84], [7.17, 9.15, 3.53], [8.06, 5.22, 3.31], [8.19, 5.03, 0.69], [11.32, 0.01, 9.17], [0.41, 0.2, 2.22], [4.45, 10.09, 4.7], [10.69, 5.25, 10.4]], "Si": [[2.4, 6.88, 5.79], [0.72, 10.31, 3.12], [3.01, 0.01, 10.78], [5.45, 3.13, 1.61], [0.45, 10.3, 10.13], [7.25, 5.52, 1.92], [9.13, 8.27, 7.49], [10.35, 0.85, 2.16], [6.08, 8.07, 2.83], [9.54, 5.8, 3.62], [2.92, 4.06, 2.83], [0.4, 5.45, 0.14], [11.38, 3.69, 2.69], [6.04, 2.48, 6.35], [1.88, 2.35, 7.38], [3.48, 10.92, 3.69], [9.29, 10.61, 0.06], [3.56, 4.23, 5.86], [7.75, 10.43, 8.79], [5.13, 10.57, 1.43]], "Ti": [[10.33, 8.05, 1.16], [2.5, 3.25, 10.38], [8.96, 5.75, 10.64], [1.56, 0.16, 5.87], [7.82, 10.64, 2.71], [4.79, 0.42, 8.31], [0.84, 8.84, 7.6], [8.33, 4.39, 7.62]]}}, "density": {"method": "The volume that VASP's r²SCAN+rVV10 gave after the learned potential's quench.", "known_error": "It was 4% from the measured density (root mean square) in 45 oxide glasses and dense films.", "g_per_cm3": 2.52}, "thermal_conductivity": {"method": "Calculated by the harmonic theory of Allen and Feldman, in r²SCAN+rVV10 without spin, by our plane-wave PAW DFT code. That relaxed the cell's atoms again at its volume, to 0.003 eV/Å, and found its force constants by perturbation theory, at 500 eV and Γ. They were interpolated to 4×4×4 wavevectors, with the long-ranged forces of the Born charges. A mode's diffusivity sums its couplings to the others by the heat flux, and we gave that sum's delta function a Gaussian's standard deviation of 1.4 meV, which is four spacings of the lower half of the modes. The modes have Bose–Einstein statistics, and the structure is frozen at every temperature. Anharmonicity, the long free paths of sound waves, any electrons' heat and a film's interfaces are left out.", "known_error": "It usually reads low, and it failed its check on films. For about 55 bulk oxide glasses at room temperature, it gave a median 0.8 of the measured value, and 0.65 to 1.1 for eight in ten. About a quarter of those were measured as diffusivities, which we multiplied by our own heat capacities. For 19 oxide and nitride films the median was 0.8 too, but that range was 0.5 to 1.6, and it predicted the changes between one laboratory's films no better than assuming none. In–Zn and In–Ga–Zn oxides read 0.45 to 0.75, and no oxide of Hf or Zr could be checked. Other temperatures are nearly unchecked, and the cold values can be much lower still, as Si₃N₄'s was at 100 K.", "at_300_k_w_per_m_k": 0.746, "along_x_y_and_z_at_300_k_w_per_m_k": [0.749, 0.726, 0.764], "by_temperature_w_per_m_k": {"100 K": 0.402, "150 K": 0.539, "200 K": 0.631, "250 K": 0.696, "300 K": 0.746, "400 K": 0.815, "500 K": 0.858, "600 K": 0.887}}, "dielectric_response": {"method": "Perturbation theory in r²SCAN+rVV10 by our DFT code, on a shifted 2×2×2 mesh, with the ions' part from the harmonic modes at Γ. One soft mode can dominate that part in a cell.", "known_error": "These weren't themselves checked against measurements. In 356 oxide cells both constants were a median 2% above those of a method in VASP, whose static constant erred by about 25% against measured oxides. That one was 1.6 to 1.8 times too high for five of nine films with much La or Zr, and only 0.4 to 0.6 of the four highest measured constants, those of Nb₂O₅, SrTa₂O₆, LaLuO₃ and a bismuth borate.", "electronic_dielectric_constant": 2.66, "static_dielectric_constant": 7.03, "mean_born_charges_e": {"B": 2.33, "Ca": 2.39, "O": -1.79, "Si": 3.35, "Ti": 4.0}}, "run_times": ["r²SCAN+rVV10 relaxation, perturbation theory with a field and Allen–Feldman sums in our DFT code (104 atoms): 664 s on 16 vCPUs (AMD EPYC)."]}